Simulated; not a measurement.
{"material": "amorphous SiO₂/largely crystalline HfO₂ with an oxide layer of 50% B and 50% Y", "family": "dipole layers between amorphous silica and largely crystalline hafnia", "design": {"dopant": "B", "codopant": "Y", "share": 50}, "added_cations_1e14_per_cm2": {"B": 3.63, "Y": 3.63}, "method": "Learned potentials made this structure. NEP89 quenched the two films, and PET-MAD relaxed them, and then, with every mass set to 25 u, melted the middle of the stack at 5000 K, held it at 3200 K for 4.5 ps, cooled it to 1400 K in 9 ps and then to 100 K, and relaxed it. r²SCAN at 500 eV (PAW, Γ point, dipole correction) then relaxed it for up to 12 steps, towards 0.12 eV/Å. Atoms tagged 0 stayed where the potentials put them, and those tagged 2 moved as one body. The undoped stacks' and crystalline oxides' values were calculated beforehand in the DFT code, with the same PAW files. A threshold shift is the vacuum step of a blank, which is the same stack with a layer of HfO₂, less this stack's.", "check_against_measurements": "This method missed its check: for six elements, differences between mean shifts were 0.32 V off, where 0.25 was allowed and predicting no change gives 0.44. That supports a large change's direction, and not its size. The other quantities are unchecked. No measured shift was compared for B. Measured with Y alone, in other stacks: −0.14 V for 0.1 nm of its oxide, and −0.22 V for 0.7 nm (Zheng et al., IEEE Transactions on Electron Devices, 2022).", "limits": "There is no silicon channel, gate metal or fixed charge, and the layer was put at the interface by hand. The potentials have no explicit long-range electrostatics. PET-MAD's energies favour large dipoles more than r²SCAN's do, so it probably exaggerates differences between layers. The slab's free faces can set its gap. The melt's height is fixed by an assumed volume for each oxide, which the added thickness mostly repeats.", "note": "This is one small glass. Its step scatters from glass to glass by 0.6 to 1.2 V, depending on the layer, so only the mean of many is a prediction. A state's shares are as the DFT code divides it among the atoms, and another division would give other shares.", "zero_of_the_shifts": "The blank only adds HfO₂ to HfO₂, which should shift nothing, yet its vacuum step lies 0.26 ± 0.05 V from that of the stack with no layer, for an unknown cause. So the zero of these shifts is unsure by about that much, and those from the blank were mostly more negative than the measured ones. This layer's mean shift is negative from the blank and positive from the stack with no layer, so the calculation doesn't show which way it moves a threshold.", "threshold_shift_of_all_cells_V": {"mean": -0.194, "standard_error": 0.08, "cells": 128, "mean_from_the_stack_with_no_layer": 0.071}, "r2SCAN": {"vacuum_step_hafnia_less_silica_eV": -1.047, "slab_gap_eV": 4.162, "highest_filled_state_shares": {"O": 0.95, "Si": 0.02, "Hf": 0.01, "Y": 0.01, "B": 0.01}, "lowest_empty_state_shares": {"O": 0.39, "Si": 0.0, "Hf": 0.61, "Y": 0.0, "B": 0.0}, "threshold_shift_V": 0.079, "largest_force_left_eV_per_angstrom": 0.338, "dopants": {"B": {"effective_coordination_number": 2.99, "oxygen_bond_angstrom": 1.372, "share_of_its_oxygens_on_Si": 0.4, "share_of_its_oxygens_on_Hf": 0.4}, "Y": {"effective_coordination_number": 5.28, "oxygen_bond_angstrom": 2.249, "share_of_its_oxygens_on_Si": 0.47, "share_of_its_oxygens_on_Hf": 0.59}}, "Si_O_Si_bridges": 40, "oxygens_on_one_Si": 15, "O_O_bonds": 0}, "structure_from_the_learned_potentials": {"cell_angstrom": [10.5, 10.5, 29.0], "elements": "O O O Si O O Si O O Si Si Si O O Si Si O Si O Si O Si Si Si O O Si O Si O O O Si Si O O Si O O Si O O Si O O O O O O O O O O Si O Si Si O O Si O O O O O O O O Si O O O O Hf Hf O O O O O O O O Hf Hf O O Hf O O O Hf O O O O Hf Hf O O O O Hf O Hf O O O Hf O Hf Hf O O O O O Hf Hf Hf O O O Hf Hf O O Hf O Hf O O O Hf O Hf O O O O Hf O Hf O O O Y O Y B B Y O O O Y O O O B O O B O", "tags": "01101111001111000100001000001101110101111011110100001100111001111000101021211221222121121211111111222211122221221211122112212211122222112112221111111111111111111111", "positions_angstrom": [[9.99, 1.163, 5.368], [8.828, 0.646, 15.588], [2.372, 3.171, 12.366], [6.334, 0.602, 7.158], [10.121, 8.333, 9.354], [9.663, 6.525, 11.935], [9.772, 5.225, 10.963], [0.916, 9.08, 11.545], [8.33, 4.993, 7.861], [7.31, 4.896, 9.125], [0.626, 1.507, 9.086], [6.103, 10.479, 9.84], [0.401, 1.842, 13.155], [0.781, 2.533, 10.349], [10.016, 8.405, 7.749], [2.273, 7.023, 6.978], [2.165, 5.665, 6.08], [7.305, 9.7, 11.789], [5.89, 4.426, 8.444], [10.462, 2.546, 6.157], [2.137, 4.033, 8.15], [7.879, 7.685, 5.935], [5.458, 7.55, 9.856], [8.198, 4.75, 6.244], [9.816, 9.944, 7.248], [5.176, 10.099, 6.606], [4.969, 8.501, 6.828], [7.59, 0.715, 6.14], [8.317, 1.603, 16.724], [6.569, 6.374, 9.669], [8.616, 7.689, 7.372], [10.309, 4.119, 12.013], [3.474, 3.772, 11.264], [10.22, 9.416, 10.574], [2.608, 6.528, 8.503], [8.336, 4.615, 10.355], [9.007, 10.452, 5.923], [3.791, 2.653, 10.156], [4.281, 7.658, 10.914], [0.75, 2.825, 11.943], [3.107, 0.41, 11.337], [3.49, 7.952, 6.384], [9.731, 6.757, 13.602], [8.837, 9.471, 11.491], [10.236, 0.343, 9.767], [5.755, 9.563, 15.85], [8.546, 9.016, 5.171], [0.321, 5.438, 9.703], [6.987, 0.029, 8.523], [0.841, 7.789, 7.027], [8.214, 6.169, 5.401], [1.482, 3.083, 5.797], [6.755, 0.639, 11.178], [5.78, 8.75, 14.44], [6.249, 7.796, 6.09], [5.566, 3.624, 7.045], [1.883, 5.25, 9.237], [6.72, 9.396, 13.224], [2.157, 0.993, 8.826], [2.477, 4.132, 6.565], [10.492, 2.224, 7.74], [7.777, 0.659, 18.055], [4.226, 8.797, 14.019], [4.657, 0.353, 9.335], [6.43, 8.925, 10.479], [5.664, 2.043, 7.358], [4.088, 3.887, 6.417], [4.992, 8.235, 8.417], [3.346, 1.106, 9.946], [6.736, 4.058, 5.997], [2.708, 5.005, 10.585], [9.41, 3.754, 5.814], [3.567, 0.379, 21.815], [9.004, 0.528, 19.755], [2.154, 5.636, 22.3], [8.348, 6.051, 14.132], [7.987, 9.155, 20.021], [8.775, 2.137, 23.779], [8.777, 9.133, 23.781], [4.436, 3.098, 17.887], [1.039, 0.386, 22.015], [6.29, 3.887, 22.015], [0.717, 9.137, 23.827], [8.93, 7.317, 19.644], [10.071, 0.385, 23.407], [10.115, 5.179, 18.834], [7.839, 7.236, 17.97], [2.155, 9.136, 22.3], [4.784, 5.345, 19.539], [8.776, 5.637, 23.782], [3.845, 1.939, 15.38], [8.837, 3.812, 19.617], [7.59, 2.048, 20.206], [1.565, 3.904, 18.194], [1.061, 1.624, 16.087], [5.606, 5.242, 16.632], [3.637, 7.159, 19.65], [6.096, 2.104, 18.71], [8.818, 7.38, 21.822], [3.525, 9.134, 23.773], [8.819, 0.381, 21.824], [0.716, 2.137, 23.828], [5.207, 3.405, 15.95], [1.35, 9.222, 16.197], [3.382, 3.853, 19.597], [6.291, 0.388, 22.014], [3.566, 3.883, 21.817], [1.038, 3.886, 22.012], [4.818, 7.386, 23.402], [10.138, 2.248, 19.855], [7.407, 9.137, 22.307], [2.153, 2.137, 22.299], [5.411, 7.686, 18.837], [5.964, 2.136, 23.828], [2.383, 5.59, 20.21], [7.799, 5.647, 20.194], [9.38, 2.602, 17.471], [4.818, 0.385, 23.4], [10.071, 3.885, 23.406], [0.904, 1.88, 18.085], [4.788, 2.243, 20.191], [1.04, 7.385, 22.014], [6.292, 7.387, 22.016], [6.338, 5.812, 18.326], [4.818, 3.886, 23.401], [5.965, 5.636, 23.829], [0.448, 5.926, 14.302], [2.052, 2.275, 14.505], [7.148, 3.905, 18.522], [7.405, 2.137, 22.306], [3.524, 2.134, 23.77], [3.525, 5.637, 23.772], [0.718, 5.635, 23.826], [10.071, 7.385, 23.406], [2.754, 7.534, 17.976], [1.434, 9.001, 18.147], [3.568, 7.382, 21.815], [5.239, 0.202, 18.599], [10.487, 0.067, 18.535], [8.816, 3.884, 21.824], [7.406, 5.637, 22.308], [5.965, 9.138, 23.828], [3.613, 0.524, 19.726], [6.794, 2.275, 16.482], [0.495, 5.455, 16.647], [0.152, 7.958, 19.212], [2.947, 9.026, 12.182], [9.828, 8.3, 13.963], [6.643, 9.148, 17.821], [0.929, 5.175, 15.344], [5.529, 4.678, 12.979], [3.386, 10.189, 15.745], [5.404, 3.927, 14.082], [2.522, 0.385, 18.006], [6.454, 7.318, 14.728], [0.072, 10.179, 14.646], [2.697, 9.155, 20.1], [2.217, 0.164, 14.046], [2.26, 2.071, 20.018], [7.048, 6.358, 13.952], [4.849, 4.325, 11.842], [1.801, 4.172, 15.085], [0.597, 4.882, 17.877], [6.325, 5.78, 12.932]]}, "structure_after_r2SCAN": {"cell_angstrom": [10.5, 10.5, 29.0], "elements": "O O O Si O O Si O O Si Si Si O O Si Si O Si O Si O Si Si Si O O Si O Si O O O Si Si O O Si O O Si O O Si O O O O O O O O O O Si O Si Si O O Si O O O O O O O O Si O O O O Hf Hf O O O O O O O O Hf Hf O O Hf O O O Hf O O O O Hf Hf O O O O Hf O Hf O O O Hf O Hf Hf O O O O O Hf Hf Hf O O O Hf Hf O O Hf O Hf O O O Hf O Hf O O O O Hf O Hf O O O Y O Y B B Y O O O Y O O O B O O B O", "tags": "01101111001111000100001000001101110101111011110100001100111001111000101021211221222121121211111111222211122221221211122112212211122222112112221111111111111111111111", "positions_angstrom": [[9.99, 1.163, 5.368], [9.06, 0.121, 15.104], [2.423, 3.011, 12.245], [6.334, 0.602, 7.158], [10.161, 8.3, 9.352], [9.586, 6.216, 11.988], [9.759, 4.998, 10.944], [0.811, 8.933, 11.695], [8.33, 4.993, 7.861], [7.31, 4.896, 9.125], [0.679, 1.424, 8.997], [6.103, 10.42, 9.834], [0.523, 1.494, 12.893], [0.924, 2.472, 10.205], [10.016, 8.405, 7.749], [2.273, 7.023, 6.978], [2.165, 5.665, 6.08], [7.308, 9.578, 11.752], [5.89, 4.426, 8.444], [10.462, 2.546, 6.157], [2.137, 4.033, 8.15], [7.879, 7.685, 5.935], [5.5, 7.498, 9.806], [8.198, 4.75, 6.244], [9.816, 9.944, 7.248], [5.176, 10.099, 6.606], [4.969, 8.501, 6.828], [7.59, 0.715, 6.14], [8.496, 0.855, 16.36], [6.654, 6.368, 9.646], [8.616, 7.689, 7.372], [10.279, 3.824, 11.921], [3.508, 3.651, 11.166], [10.245, 9.357, 10.592], [2.608, 6.528, 8.503], [8.309, 4.463, 10.321], [9.007, 10.452, 5.923], [3.795, 2.545, 10.031], [4.323, 7.51, 10.841], [0.828, 2.622, 11.811], [2.935, 0.254, 11.129], [3.49, 7.952, 6.384], [9.658, 6.254, 13.662], [8.849, 9.437, 11.466], [10.341, 0.278, 9.783], [5.723, 9.235, 15.683], [8.546, 9.016, 5.171], [0.332, 5.356, 9.732], [6.987, 0.029, 8.523], [0.841, 7.789, 7.027], [8.214, 6.169, 5.401], [1.482, 3.083, 5.797], [6.701, 0.525, 11.221], [5.836, 8.393, 14.305], [6.249, 7.796, 6.09], [5.566, 3.624, 7.045], [1.894, 5.228, 9.242], [6.782, 9.075, 13.142], [2.183, 0.901, 8.62], [2.477, 4.132, 6.565], [10.492, 2.224, 7.74], [7.974, -0.219, 17.585], [4.324, 8.333, 13.786], [4.665, 0.258, 9.306], [6.46, 8.85, 10.417], [5.664, 2.043, 7.358], [4.088, 3.887, 6.417], [4.992, 8.235, 8.417], [3.315, 1.011, 9.808], [6.736, 4.058, 5.997], [2.758, 4.935, 10.555], [9.41, 3.754, 5.814], [3.726, -0.539, 21.418], [9.136, -0.405, 19.342], [2.313, 4.718, 21.903], [8.312, 5.466, 14.19], [8.137, 8.252, 19.606], [8.934, 1.219, 23.382], [8.936, 8.215, 23.384], [4.61, 2.254, 17.472], [1.198, -0.532, 21.617], [6.449, 2.969, 21.618], [0.876, 8.219, 23.429], [9.117, 6.385, 19.251], [10.23, -0.533, 23.01], [10.264, 4.36, 18.66], [8.004, 6.329, 17.606], [2.314, 8.218, 21.903], [4.921, 4.476, 19.16], [8.935, 4.719, 23.385], [3.99, 1.451, 14.902], [8.961, 2.892, 19.244], [7.73, 1.116, 19.795], [1.674, 3.099, 17.895], [1.33, 0.932, 15.839], [5.797, 4.503, 16.242], [3.762, 6.288, 19.242], [6.239, 1.208, 18.3], [8.977, 6.462, 21.425], [3.684, 8.216, 23.376], [8.978, -0.537, 21.426], [0.875, 1.219, 23.43], [5.468, 2.68, 15.552], [1.518, 8.534, 15.751], [3.561, 2.981, 19.205], [6.45, -0.53, 21.617], [3.724, 2.965, 21.42], [1.196, 2.968, 21.615], [4.977, 6.468, 23.004], [10.274, 1.331, 19.546], [7.566, 8.219, 21.91], [2.312, 1.219, 21.902], [5.552, 6.809, 18.444], [6.123, 1.218, 23.431], [2.536, 4.708, 19.819], [7.907, 4.742, 19.813], [9.516, 1.825, 17.214], [4.977, -0.533, 23.003], [10.23, 2.967, 23.009], [1.074, 1.046, 17.85], [4.928, 1.376, 19.775], [1.199, 6.467, 21.616], [6.45, 6.469, 21.619], [6.499, 4.95, 17.995], [4.977, 2.968, 23.004], [6.124, 4.717, 23.432], [0.438, 5.439, 14.24], [2.126, 1.794, 14.258], [7.265, 3.018, 18.168], [7.564, 1.219, 21.909], [3.682, 1.216, 23.373], [3.684, 4.719, 23.374], [0.877, 4.717, 23.429], [10.229, 6.467, 23.009], [2.887, 6.664, 17.56], [1.587, 8.14, 17.675], [3.726, 6.464, 21.418], [5.478, -0.731, 18.37], [10.656, -0.77, 18.127], [8.974, 2.966, 21.426], [7.565, 4.719, 21.911], [6.124, 8.22, 23.431], [3.803, -0.392, 19.364], [6.982, 1.497, 16.113], [0.605, 4.851, 16.542], [0.265, 7.149, 18.74], [2.976, 8.849, 12.041], [9.635, 7.773, 14.075], [6.795, 8.236, 17.394], [0.977, 4.64, 15.218], [5.675, 4.285, 12.881], [3.434, 9.741, 15.483], [5.857, 3.243, 13.709], [2.708, -0.477, 17.662], [6.655, 7.071, 14.825], [0.212, 9.579, 14.199], [2.836, 8.252, 19.706], [2.335, -0.3, 13.717], [2.42, 1.179, 19.631], [7.059, 5.968, 14.074], [4.887, 4.155, 11.764], [1.827, 3.646, 14.891], [0.748, 4.127, 17.688], [6.191, 5.536, 13.108]]}, "run_times": ["melt and quench of 2 cells with the learned potential PET-MAD, 64 runs (164 atoms): 2,114 to 5,485 s each on 4 vCPUs (AMD EPYC, Intel Xeon).", "r²SCAN relaxation, 128 runs (164 atoms): 118 to 1,173 s each on 16 vCPUs (AMD EPYC, Intel Xeon).", "HSE06 single point, 4 runs (164 atoms): 602 to 1,145 s each on 16 vCPUs (Intel Xeon)."]}